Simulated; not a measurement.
{"formula": "ScIn(BO3)2", "space_group": "R-3", "property": "dielectric response", "method": {"name": "r²SCAN perturbation theory, at 0 K", "program": "dft", "known_error": "In our tests against measurements, in r²SCAN, electronic permittivities under 5, in transition metals' compounds, were typically 10% off (4 crystals), and static ones under 20 were 4% off (85, mostly measured at room temperature)."}, "notes": ["The indices and the reflectance, at normal incidence, hold well below the gap and above the vibrations, and the polarisability is by Clausius and Mossotti's relation. A single permittivity is a mean over directions, and the single index and the reflectance follow from the mean electronic permittivity. The principal indices are listed lowest first, and the birefringence is their spread.", "Tensors have x along a and y in the plane of a and b, and a Born tensor is that of the atom at its site's listed position, with a row for each direction of the field.", "The listed frequencies are harmonic, at Γ and transverse, with each degenerate set given once. Stability away from Γ wasn't calculated.", "The remaining notes are on the crystal's structure and ground state.", "The gap in r²SCAN is typically 20 to 30% too narrow, by our tests."], "structure": {"cell": {"a": 4.804, "c": 15.387}, "sites": [["Sc", "3a", 0, 0, 0], ["In", "3b", 0, 0, 0.5], ["B", "6c", 0, 0, 0.2503], ["O", "18f", 0.0084, 0.2907, 0.7493]], "relaxed_in": "r²SCAN", "starting_structure": "a calculated one, made by putting other elements into a structure from the Materials Project or the Crystallography Open Database and relaxing it with the learned potential PET-OMat"}, "values": {"static_permittivity": 10.8, "electronic_permittivity": 3.54, "ionic_permittivity": 7.21, "refractive_index": 1.88, "principal_refractive_indices": [1.816, 1.913, 1.913], "birefringence": 0.096, "reflectance_below_the_gap": 0.094, "electronic_polarisability_Å3_per_formula_unit": 11.2, "static_permittivity_tensor": [[10.9, 0, 0], [0, 10.9, 0], [0, 0, 10.4]], "electronic_permittivity_tensor": [[3.66, 0, 0], [0, 3.66, 0], [0, 0, 3.3]], "born_charges_e": [{"site": "Sc", "mean": 3.99, "tensor": [[3.98, -0.12, 0], [0.12, 3.98, 0], [0, 0, 4.01]]}, {"site": "In", "mean": 3.53, "tensor": [[3.49, 0.01, 0], [-0.01, 3.49, 0], [0, 0, 3.62]]}, {"site": "B", "mean": 2.27, "tensor": [[3.0, 0, 0], [0, 3.0, 0], [0, 0, 0.8]]}, {"site": "O", "mean": -2.01, "tensor": [[-1.87, 0.33, 0.4], [0.29, -2.62, 0.36], [0.36, 0.31, -1.54]]}], "infrared_active_frequencies_cm-1": [175, 191, 248, 314, 353, 397, 645, 714, 939, 1226], "permittivity_that_each_adds": [1.17, 1.58, 0.72, 0.06, 2.22, 0.53, 0.12, 0.2, 0.0, 0.62], "other_optical_frequencies_cm-1": [241, 306, 376, 481, 637, 746, 937, 1237], "highest_polar_longitudinal_frequency_cm-1": 1386}, "ground_state": {"method": "r²SCAN", "program": "dft", "energy_above_hull_meV_per_atom": 0, "magnetic_order": "none"}, "notes_on_the_results": {"notes": ["Of the 7.21 that the ions add to the mean permittivity, 2.22 comes from the vibration at 353 cm⁻¹ (kinetic energy 60% O and 27% Sc), 1.58 from that at 191 cm⁻¹ (60% O and 33% In) and 1.17 from that at 175 cm⁻¹ (49% O, 33% In and 16% Sc). The polar vibrations' mean frequency, weighted by what each adds and taken over inverse squares, is 250 cm⁻¹.", "The lowest optical vibration's kinetic energy is 49% O, 33% In and 16% Sc, and the highest one's 76% B and 24% O.", "The structure's symmetry forbids piezoelectricity."]}, "run_times": {"this_property": ["r²SCAN DFPT Γ-point phonons, permittivity and Born charges with their ground state (10 atoms, 100 k-points, further k-points of its own for the field's response): 15 s on 16 vCPUs (AMD EPYC)."]}}